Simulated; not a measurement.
{"formula": "CeRhGe", "space_group": "Pnma", "property": "orbital make-up of the electronic states", "method": {"name": "r²SCAN, with Löwdin's projections of the states", "program": "our DFT code", "known_error": "In our tests on 61 crystals, our DFT code and VASP agreed within 0.05 eV on a centre and 1 point on a share nine times in ten, but another choice of orbitals often changes a share by 10 to 60% of itself, and typically moves a centre by 0.1 eV, or by 0.3 for an early metal's d and 0.7 for a metal's p."}, "notes": ["Our DFT code projects the states on free atoms' orbitals, made orthogonal by Löwdin's method, and our own script averages over energy, so counts and shares are approximate.", "A shell's centre is the mean energy of the middle 80% of its filled states, over all its element's atoms, and its marks are the means around their 10% and 90% points. Its count includes its share of the bonds, so a formally empty shell has one too.", "Energies are from the Fermi level, and states are counted down to −12 eV, or −17 for Ce 5d, Ge 4s and Ge 4p. A shell may have gaps between its marks, so its centre is a mean and needn't be a level. Weight in a distant band can pull a mark far out, and the centre too.", "Densities of states are of both spins, and are converged to about 5%, except beside narrow peaks and in dips. Those at the Fermi level are averaged over about 0.1 eV, so beside a steep edge they take in its tail.", "The rest of the states lies in shells that aren't named, such as most elements' outer s, or in no orbital, as between the atoms. Most metals' empty p shells aren't projected on, so their neighbours' counts and shares take in part of that weight.", "The d shell of Ce is wide enough to take in part of the neighbours' states, so its weight in the filled states and at the Fermi level can be too high.", "These states are calculated without spin–orbit coupling, which would split Ce 4f.", "The remaining notes are on the crystal's structure and ground state.", "A real form can lie above another if it is made at high pressure or temperature. DFT can also misrank two forms, as r²SCAN puts rutile above anatase, and hcp Co above bcc.", "r²SCAN leaves the 4f electron of trivalent Ce at the Fermi level, which can make an insulator a metal. A partly filled 4f shell has several states in r²SCAN, and a calculation can end in one that is up to 0.1 eV per atom above the lowest.", "r²SCAN can give a metal moments that are too large, or that the real one lacks, and can choose the wrong order."], "caution": "The crystal's structure or ground state is in some doubt; see the notes after the results.", "values": {"filled_shells": {"Ce 5d": {"electrons_per_atom": 2.3, "centre_eV": -2.59, "lower_mark_eV": -6.9, "upper_mark_eV": -0.5}, "Ce 4f": {"electrons_per_atom": 1.1, "centre_eV": -0.52, "lower_mark_eV": -2.5, "upper_mark_eV": -0.1}, "Rh 4d": {"electrons_per_atom": 8.3, "centre_eV": -2.63, "lower_mark_eV": -4.0, "upper_mark_eV": -1.2}, "Ge 4s": {"electrons_per_atom": 1.3, "centre_eV": -8.85, "lower_mark_eV": -9.4, "upper_mark_eV": -5.3}, "Ge 4p": {"electrons_per_atom": 2.7, "centre_eV": -2.84, "lower_mark_eV": -4.4, "upper_mark_eV": -0.5}}, "states_at_the_fermi_level_per_eV_per_atom": 1.29, "mean_states_per_eV_per_atom_in_ranges_from_the_fermi_level": {"−1.5 to 0 eV": 0.81, "−0.3 to 0 eV": 1.18, "0 to 0.3 eV": 1.05, "0 to 1.5 eV": 2.42}, "shares_at_the_fermi_level_percent": {"Ce 4f": 61, "Ge 4p": 12, "Ce 5d": 11, "Rh 4d": 11, "Ge 4s": 1, "the rest": 4}, "states_at_the_fermi_level_per_eV_per_atom_of_its_element": {"Ce 5d": 0.44, "Ce 4f": 2.37, "Rh 4d": 0.42, "Ge 4s": 0.026, "Ge 4p": 0.48}}, "structure": {"cell": {"a": 7.13, "b": 4.521, "c": 7.356}, "sites": [["Ce", "4c", 0.024, 0.25, 0.1977], ["Rh", "4c", 0.2922, 0.25, 0.919], ["Ge", "4c", 0.1771, 0.25, 0.5872]], "relaxed_in": "r²SCAN", "starting_structure": "a calculated one from the Materials Project"}, "ground_state": {"method": "r²SCAN", "program": "our DFT code", "energy_above_hull_meV_per_atom": 22, "magnetic_order": "ferromagnetic", "kind_of_order_is_decided_in_this_method": false}, "notes_on_the_results": {"notes": ["Within 1.5 eV of the Fermi level the density of states, per eV and atom and averaged over about 0.1 eV, is highest (5.46) at the upper end of that range. Within 1.5 eV of the Fermi level it is lowest (0.54) at −1.45 eV.", "The remaining notes are on the crystal's structure and ground state.", "The crystal lies 22 meV per atom above another structure of this formula, one from Alexandria in space group Pmmn.", "The magnetic order is undecided, since the lowest states are too close to rank with confidence."]}, "run_times": {"this_property": ["Our DFT code, r²SCAN single point with density of states (12 atoms, 200 k-points, 1,215-point k-mesh for the density of states, spin-polarised): 2.1 min on 16 vCPUs (AMD EPYC)."]}}